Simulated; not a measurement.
{"formula": "PbSnPoSe", "space_group": "R3m", "property": "Bader charges", "method": {"name": "r²SCAN+rVV10, with Bader's analysis of the density", "program": "our DFT code", "known_error": "In our tests on over 100 crystals, our DFT code's and VASP's mean charges of an element differed by 0.01 e in the median, and by about 0.3 e at most, in perchlorates, where our DFT code's match a calculation with all the electrons."}, "notes": ["A Bader charge is not an oxidation state: in a salt it's usually smaller, and in an alloy it also counts how the atoms share the space.", "Our own script averages the atoms' charges, and gives any maximum of the density on a bond between two like atoms of a non-metal or metalloid to those atoms.", "The values leave out spin–orbit coupling.", "The remaining notes are on the crystal's structure and ground state.", "Rough estimates, from structures that learned potentials relaxed, put some other structures of this formula higher, and DFT didn't calculate them.", "Nearly all the compounds of Po from which the hull is built are copies of like elements' compounds, so a missing competing phase is likelier than usual.", "Without spin–orbit coupling, the gap in r²SCAN+rVV10 of a compound of Pb, Bi or Po can be far wider than the real one, as it is in PbTe and Bi₂Te₃.", "With spin–orbit coupling a gap in r²SCAN+rVV10 is usually too narrow, so it needn't be nearer the real one than the gap without."], "structure": {"cell": {"a": 4.458, "c": 21.976}, "sites": [["Pb", "3a", 0, 0, 0], ["Sn", "3a", 0, 0, 0.4841], ["Po", "3a", 0, 0, 0.2336], ["Se", "3a", 0, 0, 0.7377]], "relaxed_in": "r²SCAN+rVV10", "starting_structure": "a guess, made by putting other elements into another crystal's structure, with its cell estimated from like compounds, by learned potentials and a fit to DFT's volumes"}, "values": {"mean_charges_e": {"Pb": 0.78, "Sn": 0.72, "Po": -0.6, "Se": -0.9}, "mean_basin_volumes_Å3": {"Pb": 27.5, "Sn": 26.0, "Po": 40.9, "Se": 31.7}}, "ground_state": {"method": "r²SCAN+rVV10", "program": "our DFT code", "energy_above_hull_meV_per_atom": 36, "magnetic_order": "none"}, "run_times": {"this_property": ["Our DFT code, r²SCAN+rVV10 single point with Bader charges (4 atoms, 338 k-points): 24 s on 4 vCPUs (Intel Xeon)."]}}